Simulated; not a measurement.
{"step": "HCl* + O* → OH* + Cl*", "face": "β-Mo₂N(001)", "about": "Part of a network of reactions for the thermal atomic layer deposition of Mo2N on itself. The slab was cut from the crystal at rev-vdW-DF2's lattice (a = 4.244, c = 7.987 Å), and is 10.3 Å thick, with its lowest 67% of atoms held and Mo and N outermost. In rev-vdW-DF2 it had the lowest surface energy of 12 endings with the film's own formula, of 8 low-index faces that aren't polar, each in its smallest cell. In rev-vdW-DF2's tests of this slab with Cl, CO and an adatom, a finer k-mesh than the energies' moved an energy of adsorption by up to 0.03 eV (1.3%), a wider cell (where the site was the same) by 0.01 eV (0.4%), and more held layers by 0.01 eV (0.6%), where the percentages are of those energies' mean size. In rev-vdW-DF2 3.5% of the bulk crystal's phonon modes are imaginary, down to 125i cm⁻¹, so it may distort, though this slab didn't. By that functional's static energies this ending would take up more N wherever the film is stable, so a lone fragment here binds to a face that would probably be partly covered. Vibrations are taken on a rigid slab, so by the reduced mass the stretch of a bond to one of its N, other than H's, can be a quarter or more too low. The film is taken to be this form of the crystal, though it may grow in another, or be amorphous.", "method": "Plane-wave PAW DFT in our DFT code. rev-vdW-DF2 made the structures and vibrations, from starts that learned potentials proposed, and r²SCAN+rVV10, optB88-vdW and RPBE are single points on those structures. optB88-vdW is close kin to rev-vdW-DF2, so their agreement shows little, and RPBE has no dispersion, so it binds large fragments too weakly. A star marks what is adsorbed. Each fragment is alone in its cell on a clean face, where a film that grows is crowded and rough. Energies are electronic, with no zero-point energy unless they say so. The slab is Mo72N36, with its lowest 72 atoms held, in a cell of 1.08 nm² by 27.5 Å, with a dipole correction. Its k-mesh is 2×2 shifted for structures and 3×3 shifted for energies, which are extrapolated from a Gaussian smearing of 0.2 eV. Each energy had a search for lower electronic states. rev-vdW-DF2's also tested for a magnet, and the other methods have spin only where it found one. Wavenumbers are with the slab held still, so by the reduced mass the stretch of a bond to one of its atoms is too low, by up to about half where that atom is much the lighter. Reactants and products are each at their lowest found, and apart, from runs that aren't among those timed here. Atoms count as bonded within 1.22 times the sum of their covalent radii plus 0.1 Å, and hollows of different stacking aren't told apart.", "search": "The learned potential PET-MAD began 36 scans and 80 guesses with the bonds half made, and refined the lowest, which it also tried at 24 other places. Another learned potential climbed from 32 copies of the lowest tops. DFT tried 2 of the lowest paths, and a lower one may exist. Moves between sites and conformers are taken to be faster than the step. One calculator jumped between all these structures, which is the likely cause of any warning on its trajectory's energy.", "known_errors": ["Against 15 barriers of small molecules on Ru, Rh, Ir and NiAl, derived from measurements (three are those of functionals that match molecular beams, one of them RPBE), the mean absolute error was 0.41 eV (46% of the mean size) in rev-vdW-DF2, 0.50 (55%) in r²SCAN+rVV10, 0.35 (39%) in optB88-vdW and 0.16 (18%) in RPBE. On average rev-vdW-DF2 put the 7 from the gas 0.56 eV (77%) too low, the 5 splittings on the surface 0.29 eV (31%) too low and the 3 recombinations 0.28 eV (22%) too high. In rev-vdW-DF2, 29 differences between them of over 0.2 eV (0.87 on average) were 58% off, and 86% had the right sign. So rev-vdW-DF2 missed our pass mark (0.2 eV and 25%, with differences under 50% off and 85% right in sign). RPBE met it. Trends between faces are barely tested. No measured case had a halogen, a precursor or a large ligand, or was on Mo or a silicide.", "A random 162 steps were searched again on PET-MAD alone, about three times as hard and from another seed. In rev-vdW-DF2 its top was over 0.1 eV lower (about 14% of a typical barrier) in 24, and that much higher in 11. Only 10 of the lower ones were converged saddles that lead to the products, and those were at most 0.5 eV lower.", "As a test of the program alone, VASP made r²SCAN+rVV10 single points on the same structures for 1099 steps of smaller fragments without spin. Its barriers differed from our DFT code's by a mean 0.004 eV (0.6% of their mean size), and by at most 0.03."], "outcome": "On the lowest proposed path DFT found no saddle, and its start relaxed straight to the products. The top is no stationary point: DFT relaxed it with its reacting coordinates held where PET-MAD's path was highest, and with springs on any other bond within the adsorbate that was about to part. Its distances from the slab were held too, as a first relaxation slid away from that point or was otherwise unsound.", "top_above_the_reactants_eV": {"rev-vdW-DF2": 0.05, "r²SCAN+rVV10": 0.05, "optB88-vdW": 0.04, "RPBE": -0.19, "range": "0.24 eV, of values near zero (0.01 eV without RPBE)"}, "reaction_energy_eV": {"rev-vdW-DF2": -1.64, "r²SCAN+rVV10": -1.8, "optB88-vdW": -1.63, "RPBE": -1.57, "range": "0.23 eV, 14% of their mean size (0.17 eV without RPBE)", "signs": "agree"}, "rates": {"about": "By transition-state theory, at kT/h over the highest in free energy of the top and the two sides, with no tunnelling, diffusion or count of equivalent paths. Where two fragments meet, a constant is per site, and is to be multiplied by both coverages. The adsorbate's atoms vibrate harmonically on a rigid slab, with imaginary modes and those under 50 cm⁻¹ raised to that, which understates the entropy of what is loosely bound.", "°C": [200, 300, 400], "forward": {"rev-vdW-DF2_zero_point_change_to_the_top_eV": 0.01, "rev-vdW-DF2_prefactor_over_the_top_at_300_°C_per_s": "4.8e+11", "log10_rate_constant_per_s": {"rev-vdW-DF2": [11.1, 11.2, 11.2], "r²SCAN+rVV10": [11.1, 11.2, 11.2], "optB88-vdW": [11.3, 11.3, 11.3], "RPBE": [13.0, 13.1, 13.0], "range": [1.9, 1.9, 1.8], "range_without_RPBE": [0.2, 0.1, 0.1]}}, "backward": {"rev-vdW-DF2_zero_point_change_to_the_top_eV": -0.11, "rev-vdW-DF2_prefactor_over_the_top_at_300_°C_per_s": "7.6e+12", "log10_rate_constant_per_s": {"rev-vdW-DF2": [-3.9, -1.0, 1.1], "r²SCAN+rVV10": [-5.7, -2.4, -0.1], "optB88-vdW": [-3.7, -0.8, 1.2], "RPBE": [-1.4, 1.5, 3.4], "range": [4.3, 3.9, 3.5], "range_without_RPBE": [2.0, 1.6, 1.3]}}}, "in_rev-vdW-DF2": {"apart": {"HCl*": "Cl to 1 Mo", "O*": "O to 3 Mo", "Cl*": "Cl to 2 Mo", "OH*": "O to 2 Mo"}, "along_the_path": {"top": {"eV_against_the_top_on_the_structures_mesh": 0.0, "parting_Cl1–H2_Å": 1.34, "forming_H2–O3_Å": 1.57, "bonded": "O to 3 Mo"}, "after": {"eV_against_the_top_on_the_structures_mesh": -1.65, "parting_Cl1–H2_Å": 2.22, "forming_H2–O3_Å": 0.99, "bonded": "Cl to 1 Mo; O to 2 Mo"}}, "at_the_top": {"bonds_to_the_slab_Å": {"O3–Mo(s)": [2.05, 2.19, 2.37]}, "own_bonds_Å": {"Cl1–H2": 1.34}, "bader_charge_e": -1.16, "bader_charges_e": {"Cl1": -0.46, "H2": 0.39, "O3": -1.09}, "work_function_eV": {"clean": 4.15, "with_it": 4.81}, "d_band_centre_of_the_bonded_atoms_when_clean_eV": -0.32, "largest_move_of_a_slab_atom_Å": 0.24, "wavenumbers_cm-1": "42i 4i 98 206 274 437 605 660 2076", "structure_Å": "Cl1 0.00 0.00 3.40; H2 0.57 -0.63 2.36; O3 0.97 -1.15 0.93; Mo(s) 2.07 0.06 -0.31; Mo(s) 1.95 -2.74 -0.23; Mo(s) -0.75 -0.03 -0.24"}}, "notes": ["In RPBE the top lies below the reactants or the products, so the barrier is only the rise to the higher of those."], "run_times": ["a search for a fragment's poses with the learned potential PET-MAD (110 atoms): 307 s on 16 vCPUs (Intel Xeon).", "a search for a step's saddles with the learned potential PET-MAD (111 atoms): 3,417 s on 16 vCPUs (AMD EPYC).", "rev-vdW-DF2 search for a saddle and its ends in our DFT code, with the learned potential PET-MAD choosing the steps, 3 runs (111 atoms): 920 to 3,381 s each on 16 vCPUs (AMD EPYC, Intel Xeon).", "rev-vdW-DF2 relaxation of a slab in our DFT code (108 atoms): 56 s on 16 vCPUs (AMD EPYC).", "rev-vdW-DF2 single point on a slab in our DFT code, with a search for lower electronic states, 3 runs (108 to 111 atoms): 31 to 1,487 s each on 16 vCPUs (AMD EPYC, Intel Xeon).", "r²SCAN+rVV10 single point on a slab in our DFT code, with a search for lower electronic states, 2 runs (108 to 111 atoms): 227 to 333 s each on 16 vCPUs (AMD EPYC, Intel Xeon).", "optB88-vdW single point on a slab in our DFT code, with a search for lower electronic states, 2 runs (108 to 111 atoms): 66 to 95 s each on 16 vCPUs (AMD EPYC, Intel Xeon).", "RPBE single point on a slab in our DFT code, with a search for lower electronic states, 2 runs (108 to 111 atoms): 84 to 122 s each on 16 vCPUs (Intel Xeon).", "searches for saddles and their ends with a learned potential, and not DFT (111 atoms): 42 s on one shared H100.", "rev-vdW-DF2 relaxation of a held top in our DFT code, with the learned potential PET-MAD choosing the steps (111 atoms): 152 s on 16 vCPUs (Intel Xeon).", "rev-vdW-DF2 force constants of an adsorbate by finite differences in our DFT code (111 atoms): 370 s on 16 vCPUs (AMD EPYC)."]}